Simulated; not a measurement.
{"formula": "NiP2", "space_group": "C2/c", "property": "relaxed structure and ground state", "method": {"name": "revPBE", "program": "dft", "in_general": "The crystal is relaxed with density functional theory in a plane-wave PAW code, using revPBE, a GGA functional, with spin. DFT starts from a learned potential's guess (PET-MAD or PET-OMat) where that lies near the starting structure, and from the starting structure too where the guess goes far. A few collinear magnetic orders are tried wherever a moment survives, and the relaxation keeps the starting symmetry unless such an order lowers it. All this is at 0 K, for perfectly ordered crystals, without zero-point energy, spin–orbit coupling, a Hubbard U or long-range dispersion forces."}, "structure": {"cell": {"a": 6.574, "b": 5.63, "c": 5.652, "beta": 119.35}, "sites": [["Ni", "4c", 0.25, 0.25, 0], ["P", "8f", 0.1942, 0.1153, 0.3324]], "relaxed_in": "revPBE", "starting_structure": "a measured one from the Crystallography Open Database", "before_relaxation": {"space_group": "C2/c", "cell": {"a": 6.352, "b": 5.604, "c": 5.621, "beta": 119.62}, "sites": [["Ni", "4c", 0.25, 0.25, 0], ["P", "8f", 0.1995, 0.1153, 0.3361]]}}, "values": {"volume_Å3_per_atom": 15.2, "density_g_per_cm3": 4.39, "formation_energy_eV_per_atom": -0.352, "band_gap_eV": 0.36, "least_direct_gap_eV": 0.41, "magnetic_order": "none"}, "measured": ["Measured at an unlisted temperature: a = 6.352 Å, b = 5.604 Å, c = 5.621 Å and β = 119.62° (Kristallografiya 45, 974, 2000; COD 1526196). The relaxed volume is 4.8% larger. In the measured cell, the relaxed fractional coordinates put every atom within 0.03 Å of its measured place."], "notes_on_the_results": {"notes": ["Relaxed NiP₂: space group C2/c, 6 atoms in the primitive cell, 15.20 Å³ per atom, 4.39 g/cm³", "Neighbours: Ni has 4 P at 2.22 Å [NiP₄ square]. P has 2 Ni at 2.22 Å and 2 P at 2.25 Å. The shortest Ni–Ni distance is 3.11 Å.", "Formation energy: −0.352 eV per atom, from ferromagnetic fcc Ni (space group Fm-3m) and black P (space group Cmce; measured enthalpies start from red P or else from white P, which lies higher).", "Magnetism: no moments survive from a start with parallel spins.", "Band gap (revPBE): 0.36 eV, indirect, from a point near k = (0.43, 0.22, −0.39) to a point near k = (0.5, 0.02, −0.63). The least direct gap is 0.41 eV, at a point near k = (0.5, 0, −0.6). Here k is in the reciprocal axes of the conventional cell."]}, "run_times": {"this_calculation": ["revPBE single point, 3 runs (6 atoms): from 6 s (96 k-points, spin-polarised) to 8 s (441 k-points) on 4 vCPUs (Intel Xeon), summing to 21 s.", "revPBE relaxation (6 atoms, 216 k-points, 7 steps): 11 s on 4 vCPUs (Intel Xeon).", "revPBE single point with band energies, 4 runs (6 atoms, 245 k-points): from 5 s (bands at 45 k-points) to 10 s (bands at 372 k-points) on 4 vCPUs (Intel Xeon), summing to 27 s.", "Together these used 3.9 vCPU-minutes."]}}